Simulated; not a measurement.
{"formula": "SrHfO3", "space_group": "Pnma", "property": "barrier to an ion's migration", "of": {"ion": "O", "charge": -2, "mechanism": "vacancy", "path": "the easiest"}, "method": {"name": "r²SCAN in a supercell, on paths from nudged elastic bands in the learned potential PET-MAD", "program": "The DFT code, with UPET 0.3.1 and ASE 3.30 for the paths", "known_error": "For doubly charged ions in crystals without moments we have compared only four barriers with measurements, which plain r²SCAN missed by 0.1 to 0.3 eV, three of them too low."}, "notes": ["The barrier is the least energy, above the lowest form of one isolated vacancy, at which the hops that were found join into an endless path. The energy to make the vacancy, its binding to other defects, and zero-point motion are left out.", "The supercell has 80 atoms and repeats every 11.5 Å, with the crystal's lattice held. The vacancy is made by removing O²⁻, against a uniform background charge, so no polaron goes with it.", "The potential's own values come from structures that the learned potential PET-MAD relaxed and DFT didn't. The potential was trained on r²SCAN, and has no notion of charge.", "An element's sites are numbered in the order in which the structure lists them.", "Fixed settings of the search for hops, unless a run says otherwise: BFGS relaxes the defect's forms to 0.015 eV/Å or for 150 steps, whichever comes first. A band starts with 5 to 9 images between its ends, and has springs of 1 eV/Å² and the improved tangent. FIRE moves it to 0.3 eV/Å or for 25 steps, and then, with its top image climbing and looser limits for the others, to 0.04 eV/Å or for 80 steps. A band that passes a resting place is split there. A top image that hasn't settled is then moved on its own, by BFGS. A hop is given up if its ends relax to other places, if over 0.12 eV/Å is left on its top image, or if an atom jumps over 2.2 Å between images. In a larger cell BFGS relaxes each form and saddle to 0.01 eV/Å or for 110 steps, with a saddle kept from moving along its band. Any band still running 120 minutes into the search is stopped, and so is any relaxation at 180 minutes.", "Fixed settings of DFT's correction of a hop: it takes up to 10 quasi-Newton steps, which start from the potential's force constants and move no atom over 0.2 Å. They end once the next is predicted to change the energy by under 0.02 eV, or 0.06 after the last that is allowed, and that change is added. A saddle whose first forces reach 0.15 eV/Å (rms) is also tested by a step off it, if any step is left.", "The values leave out spin–orbit coupling.", "The remaining notes are on the crystal's structure and ground state.", "The gap in r²SCAN is typically 20 to 30% too narrow, by our tests.", "With spin–orbit coupling a gap in r²SCAN is usually too narrow, so it needn't be nearer the real one than the gap without."], "caution": "Some of these results are doubtful; see the notes after them.", "values": {"barrier_eV": 0.66, "path_crosses_the_crystal": "in the bc plane", "hops_calculated_in_DFT": [{"between": "O1 and O2", "length_Å": 2.93, "direction": "along ⟨221⟩", "saddle_above_the_lowest_form_eV": 0.65}, {"between": "O2 and O2", "length_Å": 2.97, "saddle_above_the_lowest_form_eV": 0.66}, {"between": "O1 and O2", "length_Å": 2.96, "saddle_above_the_lowest_form_eV": 0.71}, {"between": "O2 and O2", "length_Å": 2.92, "direction": "in the ac plane", "saddle_above_the_lowest_form_eV": 0.71}, {"between": "O1 and O2", "length_Å": 2.92, "saddle_above_the_lowest_form_eV": 0.73}, {"between": "O1 and O2", "length_Å": 2.97, "saddle_above_the_lowest_form_eV": 0.75}], "energy_above_the_lowest_form_eV": {"O1": 0.0, "O2": 0.01}, "neighbours_of_the_moving_ion": {"at_the_limiting_saddle": "1 Hf at 1.94 Å and 2 Sr at 2.41 Å", "nearest_other_atom_there": "O at 2.85 Å", "nearest_Hf_there_had_they_not_moved": "1.80 Å", "nearest_Hf_when_it_is_on_its_lattice_site": "2 at 2.08 Å"}, "by_the_learned_potential_alone": {"barrier_without_size_correction_eV": 0.89, "energies_along_the_limiting_hop_without_size_correction_eV": [0.0, 0.26, 0.48, 0.89, 0.59, 0.22, 0.02], "limiting_hop_bows_by_Å": 0.4}}, "structure": {"cell": {"a": 5.798, "b": 8.164, "c": 5.768}, "sites": [["Sr", "4c", 0.0264, 0.25, 0.4943], ["Hf", "4a", 0, 0, 0], ["O", "4c", 0.4849, 0.25, 0.5694], ["O", "8d", 0.2176, 0.5365, 0.7175]], "relaxed_in": "r²SCAN", "starting_structure": "a calculated one from the Materials Project"}, "ground_state": {"method": "r²SCAN", "program": "dft", "energy_above_hull_meV_per_atom": 0, "magnetic_order": "none"}, "notes_on_the_results": {"notes": ["As the potential relaxes it in this supercell, without DFT, the vacancy is lowest at O2. It is as low at O1.", "For 3 of the other saddles, DFT's energy is that of a structure which the potential relaxed and DFT didn't, since DFT's forces on it were already small.", "The barrier isn't corrected for the strain between the defect and its periodic copies, which is often worth 0.1 eV. The potential's correction, from a cell of 320 atoms (16.4 Å), wasn't applied, since the potential is too far from r²SCAN here. By a sum over point charges, the charge's interaction with its copies makes the barrier too high by about 0.5 eV divided by the static permittivity, which wasn't calculated.", "On the potential's vacancy and saddle, r²SCAN found forces of 0.74 eV/Å (rms). Relaxing them in r²SCAN moved atoms by up to 0.23 Å. That took 4 steps for the vacancy and 1 step for the saddle.", "Joining hops into one network in all three directions takes 0.71 eV, by a calculation that rests partly on structures which only the potential relaxed.", "In the supercell the potential has 0.89 eV for the saddle that limits its own easiest path, and on the same structures, with no atom moved, a second potential, PET-OMat, has 1.11 eV.", "The search follows a limited number of forms and hops, and can miss a lower path. Of 12 candidate hops, 9 were followed to a saddle."]}, "run_times": {"this_property": ["The learned potential PET-MAD, relaxations and nudged elastic bands for a vacancy's hops (79 atoms, at least 9 paths, minima and saddles relaxed again with 319 atoms): 7.3 min on 16 vCPUs (Intel Xeon).", "The learned potential PET-MAD, finite-difference Hessian to precondition DFT's steps, 8 runs (79 atoms): 74 s to 1.7 min each on 4 vCPUs (AMD EPYC), summing to 12 min.", "r²SCAN single point, 18 runs (79 atoms, 1 k-point, charged cell): 19 to 39 s each on 4 vCPUs (AMD EPYC), summing to 7.5 min.", "Together these used 3.2 vCPU-hours."]}}